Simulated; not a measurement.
{"formula": "W8Mo", "space_group": "I4/mmm", "property": "electric field gradients and quadrupole couplings", "method": {"name": "r²SCAN", "program": "dft", "known_error": "In our tests on 74 crystals, 83 quadrupole couplings of various elements lay typically 10% from the measured ones, and within 25% four times in five, though small ones can be far off."}, "notes": ["The gradients are for atoms at rest. Vzz is the tensor's principal value of largest size. A coupling is the size of eQVzz/h, for the isotope's tabulated quadrupole moment Q (Stone, IAEA, INDC(NDS)-0833, 2021). A site's number counts its element's sites in the structure's order.", "Spin–orbit coupling is left out, which can move the gradients at and beside W. In our tests it moved some heavy elements' by next to nothing, and Bi's in Bi₂Se₃ by over half.", "We haven't compared a gradient at W1 and W2 with measurement, so the known error doesn't cover it."], "caution": "Some of these results are doubtful; see the notes after them.", "structure": {"cell": {"a": 9.503, "c": 3.167}, "sites": [["W", "8h", 0.3334, 0.3334, 0], ["W", "8i", 0.3333, 0, 0], ["Mo", "2a", 0, 0, 0]], "relaxed_in": "r²SCAN", "starting_structure": "a calculated one from the Alexandria database"}, "values": {"sites": {"W1": {"Vzz_1e21_V_per_m2": -1.52, "asymmetry": 0.66}, "W2": {"Vzz_1e21_V_per_m2": -0.91, "asymmetry": 0.91}, "Mo": {"Vzz_1e21_V_per_m2": -0.53, "asymmetry": 0.0, "Vzz_axis": "along c", "isotope": "95Mo", "quadrupole_coupling_size_MHz": 0.284, "highest_NQR_line_MHz": 0.085}}}, "ground_state": {"method": "r²SCAN", "program": "dft", "energy_above_hull_meV_per_atom": 8, "magnetic_order": "none"}, "notes_on_the_results": {"notes": ["At Mo, a coarser mesh of k-points changes the gradient by 13%.", "By Löwdin's projections, Mo's d orbitals hold 5.30 electrons, and dxy + dx²−y² − (dxz + dyz)/2 − dz² is −0.02, with z along the axis of Vzz. These counts move charge from anions to cations, so they compare only between sites with like neighbours, and to about 0.03 electron. A positive imbalance makes Vzz more positive, but uneven p orbitals, which aren't counted, often outweigh it.", "At W1 and W2, a coarser mesh of k-points may change the gradient by up to a quarter, or by 0.04 × 10²¹ V/m² where it is small.", "Where the asymmetry is near 1, Vzz's sign and axis say little."]}, "run_times": {"this_property": ["r²SCAN single point with electric field gradients (9 atoms, 2,592 k-points): 11 s on 16 vCPUs (AMD EPYC).", "r²SCAN single point with electric field gradients (9 atoms, 1,280 k-points): 20 s on 4 vCPUs (AMD EPYC).", "r²SCAN single point (9 atoms, 648 k-points): 20 s on 4 vCPUs (AMD EPYC).", "Together these used 5.6 vCPU-minutes."]}}